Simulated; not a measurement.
{"formula": "K2NbBr2Cl4", "space_group": "C2/m", "property": "a calculation that gave no result", "of": {"calculation": "magnetocrystalline anisotropy", "settings": {"functional": "r2SCAN", "self-consistent": false}}, "method": {"name": "magnetocrystalline anisotropy, for the crystal as relaxed in r²SCAN+rVV10", "program": "dft"}, "notes": ["The remaining notes are on the crystal's structure and ground state.", "Without a U, the gap in r²SCAN+rVV10 of a compound with moments on an open d shell can be several times too narrow.", "r²SCAN+rVV10 can choose the wrong magnetic order, or give one to a crystal that really has none."], "caution": "The crystal's structure or ground state is in some doubt; see the notes after the results.", "structure": {"cell": {"a": 12.545, "b": 6.897, "c": 7.064, "beta": 124.23}, "sites": [["K", "4i", 0.2487, 0, 0.7729], ["Nb", "2a", 0, 0, 0], ["Br", "4i", 0.2477, 0, 0.3032], ["Cl", "8j", 0.0268, 0.2437, 0.7857]], "relaxed_in": "r²SCAN+rVV10", "starting_structure": "a calculated one from the Alexandria database"}, "ground_state": {"method": "r²SCAN+rVV10", "program": "dft", "energy_above_hull_meV_per_atom": 3, "magnetic_order": "ferromagnetic", "kind_of_order_is_decided_in_this_method": false}, "notes_on_the_results": {"notes": ["The anisotropy is not settled, since second variation couldn't be solved, and self-consistent runs alone aren't made for an order of so low a symmetry. The finest k-mesh has 64 points, with a smearing of 0.05 eV.", "The remaining notes are on the crystal's structure and ground state.", "The magnetic order is undecided, since the lowest states are too close to rank with confidence.", "The gap depends on the order: in r²SCAN+rVV10 and on the same k-points, another state, with opposed spins and no net moment, has a gap that is 0.29 eV wider."]}, "run_times": {"this_calculation": ["r²SCAN single point with force-theorem magnetic anisotropy, stopped by an error (9 atoms, 4×4×4 k-mesh, spin-polarised): 27 s on 16 vCPUs (Intel Xeon).", "r²SCAN single point (9 atoms, 4×4×4 k-mesh, spin-polarised): 46 s on 4 vCPUs (Intel Xeon).", "pymatgen, Ewald sums of magnetic dipoles: 1 s on 4 vCPUs (Intel Xeon).", "Together these used 10 vCPU-minutes."]}}